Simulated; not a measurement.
{"formula": "PrScO3", "space_group": "Pnma", "property": "the gap and the moments in HISS, a hybrid with two range separations", "method": {"name": "a middle-range hybrid, starting from the crystal as relaxed in r²SCAN", "program": "dft", "run_in": "HISS", "in_general": "HISS has exact exchange only at middle range (Lucero et al., 2012). Spin–orbit coupling and zero-point motion are left out. Allowing for those, in our tests it usually beat HSE06 in main-group semiconductors above 1.5 eV (tetrahedral ones mostly within 0.3), copper and silver halides, and wide-gap ionic crystals, though there it stays too narrow. Narrower gaps were too wide, and transition-metal oxides' by up to 3 eV. The DFT code gives the levels and the moments, and our own scripts find the band edges among them.", "caveats": ["The 4f electrons of Pr are held in the core, so these bands lack their levels, some of which may really lie inside a gap.", "The authors of HISS fitted its three parameters partly to the band gaps of a small set of solids, and this crystal may have been among them.", "Our PAW files hold the 4f electrons of Pr in the core, as those of a trivalent ion, so its 4f moments and levels are left out unless a method treats that shell by name."]}, "notes": ["The DFT code calculated the crystal as relaxed in r²SCAN, with no atom moved, in HISS, which has exact exchange only at middle range, on PBE: at most 36%, where two electrons are 0.8 Å apart, and none where they meet or are far apart.", "The 4f electrons of Pr are held in the core, so these bands lack their levels, some of which may really lie inside a gap."], "values": {"band_gap_by_HISS_in_eV": 6.99, "excess_of_the_least_direct_gap_over_the_band_gap_by_HISS_in_eV": 0}, "structure": {"cell": {"a": 5.812, "b": 8.054, "c": 5.618}, "sites": [["Pr", "4c", 0.0536, 0.25, 0.4855], ["Sc", "4a", 0, 0, 0], ["O", "4c", 0.4638, 0.25, 0.603], ["O", "8d", 0.2023, 0.5548, 0.7017]], "relaxed_in": "r²SCAN", "starting_structure": "a measured one from the Crystallography Open Database"}, "notes_on_the_results": {"notes": ["Band gap (HISS): 6.99 eV, direct, at Γ. r²SCAN's own gap is 4.88 eV, and direct."]}, "run_times": {"this_calculation": ["HISS single point with band energies (20 atoms, 24 k-points, bands at 6 k-points): 2.0 min on 16 vCPUs (AMD EPYC)."]}}